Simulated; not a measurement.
{"formula": "Tl2TiBr2Cl4", "space_group": "C2/m", "property": "refractive index and optical absorption", "method": {"name": "r²SCAN+rVV10 by independent particles, moved to HSE06's gap, without excitons, local fields, phonons or spin–orbit coupling", "program": "dft", "known_error": "In our tests on 54 crystals with direct gaps over 1.2 eV, it missed the refractive index measured below the gap by 3% on average, while Abbe numbers were about a quarter too high, and absorption near the edge was often only half the measured."}, "notes": ["If p, d or f levels of Tl form a band edge, spin–orbit coupling mixes them, which can brighten a weak or forbidden transition, though not one that parity forbids.", "The onsets share the error of HSE06's gap. We have no test on such crystals, and in our tests on other compounds of early transition metals HSE06 was usually wider than the measured gap, mostly an edge of absorption, by 0.4 to 1.0 eV.", "In our tests on five halides of Tl or Pb, HSE06's gap with the coupling was 0.4 to 1.0 eV narrower than the measured one.", "Coordinates of k are in the reciprocal axes of the conventional cell.", "The remaining notes are on the crystal's structure and ground state.", "The gap of a halide in r²SCAN+rVV10 is typically 25 to 35% too narrow, by our tests."], "structure": {"cell": {"a": 12.292, "b": 6.902, "c": 6.906, "beta": 124.3}, "sites": [["Tl", "4i", 0.2498, 0, 0.7565], ["Ti", "2a", 0, 0, 0], ["Br", "4i", 0.2488, 0, 0.2613], ["Cl", "8j", 0.0054, 0.2387, 0.7669]], "relaxed_in": "r²SCAN+rVV10", "starting_structure": "a calculated one from the Alexandria database"}, "values": {"refractive_index_at_long_wavelengths": 2.21, "electronic_permittivity": 4.88, "refractive_index_at_589_nm": 2.37, "refractive_index_at_589_nm_by_polarisation": {"at 11° from c": 2.36, "along b": 2.36, "at 45° from a": 2.37}, "birefringence_at_long_wavelengths": 0.007, "birefringence_at_589_nm": 0.013, "abbe_number": 8.1, "onset_of_direct_absorption_at_1_per_μm_eV": 2.9, "onset_above_band_gap_eV": 0.28, "onset_of_direct_absorption_at_10_per_μm_eV": 3.13, "direct_absorption_at_589_nm_per_μm": 0, "efficiency_of_an_ideal_solar_cell_0.5_μm_thick_by_direct_absorption_percent": 5.2}, "ground_state": {"method": "r²SCAN+rVV10", "program": "dft", "energy_above_hull_meV_per_atom": 2, "magnetic_order": "none"}, "notes_on_the_results": {"notes": ["Every transition is moved up by 0.79 eV, which makes the least direct gap 2.84 eV, as in HSE06. The band gap in HSE06 is 2.62 eV, and without phonons nothing is absorbed between the two.", "The transition across r²SCAN+rVV10's least direct gap, at a point near k = (0.4, 0.4, −0.4), is weak: its Kane energy 2|p|²/m is 0.03 eV, as a mean over polarisations. The first transition at that point whose mean Kane energy is 1 eV or more lies 0.59 eV higher.", "The polarisations' onsets lie close together: their spread, from where one reaches 1 per μm to where all do, is 0.08 eV.", "Up to 10 eV, the mean ε₂, smoothed by 0.1 eV, has peaks of 5.1 at 3.5 eV, 3.7 at 5.2 eV, 6.3 at 6.0 eV and 7.1 at 7.3 eV.", "Sunlight (AM1.5G) offers 4.8 mA/cm² above the band gap of 2.62 eV, of which a film 500 nm thick on a mirror, with no reflection at its front, absorbs 2.5 by direct transitions. With only the radiative loss of a perfect absorber with that gap, a film's efficiency would be 5.2%.", "Spin–orbit coupling, which is left out, narrows the band gap by 0.05 eV, but hardly changes the least direct one."]}, "run_times": {"this_property": ["HSE06 single point with band energies (9 atoms, 48 k-points, bands at 4 k-points): 15 s on 16 vCPUs (Intel Xeon).", "r²SCAN+rVV10 single point with independent-particle optics (9 atoms, 4×4×4 k-mesh, 89 bands, k·p interpolation between the k-points): 50 s on 4 vCPUs (Intel Xeon).", "r²SCAN+rVV10 single point with independent-particle optics (9 atoms, 4×4×4 k-mesh, 1 k-point for the optics, 22 empty bands): 29 s on 4 vCPUs (Intel Xeon).", "Together these used 9.3 vCPU-minutes."]}}